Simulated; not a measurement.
{"formula": "Ti4Co5Zn", "space_group": "P4/mmm", "property": "Bader charges", "method": {"name": "r²SCAN, with Bader's analysis of the density", "program": "our DFT code", "known_error": "In our tests on over 100 crystals, our DFT code's and VASP's mean charges of an element differed by 0.01 e in the median, and by about 0.3 e at most, in perchlorates, where our DFT code's match a calculation with all the electrons."}, "notes": ["Sites are numbered by element in the order of the structure's list, and are given only where an element's atoms differ by 0.05 e or more.", "A Bader charge is not an oxidation state: in a salt it's usually smaller, and in an alloy it also counts how the atoms share the space.", "Our own script averages the atoms' charges, and gives any maximum of the density on a bond between two like atoms of a non-metal or metalloid to those atoms.", "Electrons between the atoms, as in an electride, count as an atom's unless the density has a maximum there.", "The remaining notes are on the crystal's structure and ground state.", "r²SCAN puts the magnetic metals Cr, Fe and Co too low in energy beside many of their compounds, so one that has been made can seem unstable, most of all where that element is among its competing phases.", "r²SCAN can give a metal moments that are too large, or that the real one lacks, and can choose the wrong order."], "structure": {"cell": {"a": 2.984, "c": 14.561}, "sites": [["Ti", "2g", 0, 0, 0.103], ["Ti", "2g", 0, 0, 0.3091], ["Co", "1c", 0.5, 0.5, 0], ["Co", "2h", 0.5, 0.5, 0.2052], ["Co", "2h", 0.5, 0.5, 0.4026], ["Zn", "1b", 0, 0, 0.5]], "relaxed_in": "r²SCAN", "starting_structure": "a calculated one from the Alexandria database"}, "values": {"mean_charges_e": {"Ti": 1.34, "Co": -1.07, "Zn": 0.01}, "charges_of_unlike_sites_e": {"Co1": -1.3, "Co2": -1.27, "Co3": -0.77}, "mean_basin_volumes_Å3": {"Ti": 9.7, "Co": 15.7, "Zn": 12.3}}, "ground_state": {"method": "r²SCAN", "program": "our DFT code", "energy_above_hull_meV_per_atom": 20, "magnetic_order": "antiferromagnetic"}, "run_times": {"this_property": ["Our DFT code, r²SCAN single point with Bader charges (20 atoms, 338 k-points, spin-polarised): 53 s on 16 vCPUs (AMD EPYC)."]}}